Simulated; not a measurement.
{"formula": "ScRhGa2", "space_group": "Cmcm", "property": "orbital make-up of the electronic states", "method": {"name": "r²SCAN, with Löwdin's projections of the states", "program": "our DFT code", "known_error": "In our tests on 61 crystals, our DFT code and VASP agreed within 0.05 eV on a centre and 1 point on a share nine times in ten, but another choice of orbitals often changes a share by 10 to 60% of itself, and typically moves a centre by 0.1 eV, or by 0.3 for an early metal's d and 0.7 for a metal's p."}, "notes": ["Our DFT code projects the states on free atoms' orbitals, made orthogonal by Löwdin's method, and our own script averages over energy, so counts and shares are approximate.", "A shell's centre is the mean energy of the middle 80% of its filled states, over all its element's atoms, and its marks are the means around their 10% and 90% points. Its count includes its share of the bonds, so a formally empty shell has one too.", "Energies are from the Fermi level, and states are counted down to −12 eV, or −17 for Sc 3d, Ga 4s and Ga 4p. A shell may have gaps between its marks, so its centre is a mean and needn't be a level. Weight in a distant band can pull a mark far out, and the centre too.", "Densities of states are of both spins, and are converged to about 5%, except beside narrow peaks and in dips. Those at the Fermi level are averaged over about 0.1 eV, so beside a steep edge they take in its tail.", "The rest of the states lies in shells that aren't named, such as most elements' outer s, or in no orbital, as between the atoms. Most metals' empty p shells aren't projected on, so their neighbours' counts and shares take in part of that weight.", "The d shell of Sc is wide enough to take in part of the neighbours' states, so its weight in the filled states and at the Fermi level can be too high."], "values": {"filled_shells": {"Sc 3d": {"electrons_per_atom": 1.7, "centre_eV": -2.05, "lower_mark_eV": -5.9, "upper_mark_eV": -0.2}, "Rh 4d": {"electrons_per_atom": 8.4, "centre_eV": -2.66, "lower_mark_eV": -4.5, "upper_mark_eV": -1.1}, "Ga 4s": {"electrons_per_atom": 1.1, "centre_eV": -6.91, "lower_mark_eV": -9.2, "upper_mark_eV": -2.5}, "Ga 4p": {"electrons_per_atom": 2.3, "centre_eV": -3.18, "lower_mark_eV": -7.3, "upper_mark_eV": -0.5}}, "states_at_the_fermi_level_per_eV_per_atom": 0.58, "mean_states_per_eV_per_atom_in_ranges_from_the_fermi_level": {"−1.5 to 0 eV": 0.6, "−0.3 to 0 eV": 0.62, "0 to 0.3 eV": 0.55, "0 to 1.5 eV": 0.37}, "shares_at_the_fermi_level_percent": {"Sc 3d": 37, "Ga 4p": 33, "Rh 4d": 21, "Ga 4s": 3, "the rest": 5}, "states_at_the_fermi_level_per_eV_per_atom_of_its_element": {"Sc 3d": 0.85, "Rh 4d": 0.49, "Ga 4s": 0.038, "Ga 4p": 0.38}}, "structure": {"cell": {"a": 4.209, "b": 9.634, "c": 6.514}, "sites": [["Sc", "4c", 0, 0.0809, 0.25], ["Rh", "4c", 0, 0.7978, 0.25], ["Ga", "8f", 0, 0.3676, 0.0511]], "relaxed_in": "r²SCAN", "starting_structure": "a calculated one from the Open Quantum Materials Database"}, "ground_state": {"method": "r²SCAN", "program": "our DFT code", "energy_above_hull_meV_per_atom": 24, "magnetic_order": "none"}, "notes_on_the_results": {"notes": ["Within 1.5 eV of the Fermi level the density of states, per eV and atom and averaged over about 0.1 eV, is highest (0.81) at the upper end of that range. Within 1.5 eV of the Fermi level it is lowest (0.17) at +1.05 eV.", "The remaining notes are on the crystal's structure and ground state.", "The crystal's relaxation began in space group P2_1/m with 8 atoms in the primitive cell, and ended within 0.03 Å of the higher symmetry of space group Cmcm."]}, "run_times": {"this_property": ["Our DFT code, r²SCAN single point with density of states (8 atoms, 432 k-points, 2,380-point k-mesh for the density of states): 31 s on 16 vCPUs (AMD EPYC)."]}}